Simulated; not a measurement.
{"formula": "YSnF7", "space_group": "P2_1/c", "property": "phonon spectrum", "method": {"name": "harmonic phonons by finite displacements in r²SCAN", "program": "The DFT code for the forces and phonopy 4.13 for the interpolation, with our own scripts for the force constants and sums", "known_error": "In our tests of r²SCAN on insulators without moments, the highest optical frequency at Γ, without any longitudinal shift, was typically 1.3% from the measured one (91 crystals) and the entropy at 298 K 1.2% (62), with nine in ten within about 6 and 4%, but one soft polar mode was 30% too low."}, "notes": ["The force constants are from frozen waves at 8 distinct wavevectors, on a superlattice that is at least 11 Å across.", "The LO–TO splitting is from Born charges and ε∞ found by perturbation theory with r²SCAN.", "The sums over the modes are given whether or not the crystal survives to each temperature, and leave out anharmonicity and thermal expansion.", "An instability between the calculated wavevectors could be missed, as could a weak one to a uniform strain.", "The Debye temperature is that of a Debye spectrum with the same mean frequency, and can lie far from the usual one, which rests on the sound waves.", "The dispersion's lines are in the reciprocal axes of the conventional cell, and run from Γ up to the wave that doubles the primitive cell. A point with * is interpolated, which is least sure for the lowest branches, and can make a real mode imaginary. At ζ = 0 the longitudinal modes have their shift for that direction. Only the lowest and the highest modes are listed, and … stands for the rest.", "Wavevectors q are in the reciprocal axes of the conventional cell.", "The values leave out spin–orbit coupling.", "The remaining notes are on the crystal's structure and ground state.", "The gap of a halide in r²SCAN is typically 25 to 35% too narrow, by our tests."], "structure": {"cell": {"a": 8.868, "b": 5.563, "c": 11.966, "beta": 117.62}, "sites": [["Y", "4e", 0.1866, 0.2416, 0.2654], ["Sn", "4e", 0.2719, 0.7433, 0.0431], ["F", "4e", 0.0226, 0.7415, 0.9462], ["F", "4e", 0.0327, 0.5864, 0.7332], ["F", "4e", 0.2558, 0.5448, 0.1741], ["F", "4e", 0.2723, 0.0252, 0.1426], ["F", "4e", 0.2782, 0.055, 0.4553], ["F", "4e", 0.2908, 0.5492, 0.4171], ["F", "4e", 0.479, 0.2268, 0.3605]], "relaxed_in": "r²SCAN", "starting_structure": "a calculated one from the Materials Project"}, "values": {"has_imaginary_modes": false, "highest_frequency_cm-1": 652, "optical_frequencies_at_gamma_cm-1": [61, 70, 70, 73, 78, 84, 89, 95, 96, 99, 104, 106, 110, 117, 119, 123, 126, 126, 129, 134, 145, 146, 148, 151, 152, 154, 156, 156, 159, 167, 168, 172, 173, 174, 177, 181, 182, 187, 189, 193, 196, 199, 200, 202, 204, 206, 211, 213, 223, 228, 230, 232, 241, 248, 248, 251, 253, 255, 258, 259, 259, 261, 265, 276, 276, 277, 286, 289, 294, 297, 297, 301, 301, 309, 313, 316, 327, 401, 401, 440, 452, 463, 471, 473, 480, 482, 485, 491, 544, 546, 547, 547, 552, 556, 559, 560, 567, 570, 585, 613, 614, 626, 634, 641, 652], "frequencies_at_zone_boundary_cm-1": {"q = (1/2, 0, 0)": [41, 45, 55, 59, 64, 65, 75, 81, 91, 95, 95, 96, 98, 106, 108, 108, 110, 113, 115, 123, 127, 130, 135, 140, 143, 146, 146, 154, 155, 156, 157, 157, 162, 168, 169, 173, 174, 179, 182, 185, 186, 186, 187, 189, 196, 205, 206, 208, 211, 217, 222, 225, 230, 232, 233, 244, 247, 251, 251, 256, 258, 260, 264, 266, 266, 273, 281, 282, 287, 289, 290, 292, 296, 300, 301, 303, 311, 311, 312, 317, 401, 401, 448, 454, 472, 473, 479, 479, 488, 490, 506, 507, 547, 547, 554, 554, 556, 557, 566, 568, 616, 616, 616, 616, 634, 634, 637, 640], "q = (0, 0, 1/2)": [51, 51, 57, 57, 65, 65, 76, 76, 87, 87, 88, 88, 97, 97, 104, 104, 111, 111, 125, 125, 130, 130, 134, 134, 145, 145, 150, 150, 157, 157, 164, 164, 164, 164, 167, 167, 176, 176, 184, 184, 190, 190, 199, 199, 202, 202, 207, 207, 211, 211, 228, 228, 231, 231, 242, 242, 250, 250, 252, 252, 257, 257, 259, 259, 267, 267, 276, 276, 284, 284, 295, 295, 297, 297, 306, 306, 318, 318, 320, 320, 401, 401, 444, 444, 471, 471, 476, 476, 479, 479, 519, 519, 550, 550, 551, 551, 555, 555, 558, 558, 610, 610, 624, 624, 631, 631, 649, 649], "q = (1/2, 1/2, 0)": [54, 54, 70, 70, 73, 73, 89, 89, 95, 95, 100, 100, 112, 112, 115, 115, 120, 120, 129, 129, 134, 134, 138, 138, 145, 145, 149, 149, 161, 161, 166, 166, 170, 170, 173, 173, 174, 174, 182, 182, 184, 184, 187, 187, 196, 196, 202, 202, 204, 204, 216, 216, 226, 226, 235, 235, 238, 238, 246, 246, 256, 256, 259, 259, 268, 268, 284, 284, 287, 287, 290, 290, 299, 299, 308, 308, 317, 317, 336, 336, 423, 423, 431, 431, 468, 468, 480, 480, 488, 488, 545, 545, 547, 547, 554, 554, 559, 559, 568, 568, 578, 578, 617, 617, 619, 619, 644, 644], "q = (1/2, 0, 1/2)": [62, 62, 65, 65, 75, 75, 80, 80, 81, 81, 88, 88, 96, 96, 102, 102, 111, 111, 120, 120, 128, 128, 138, 138, 143, 143, 148, 148, 153, 153, 161, 161, 168, 168, 173, 173, 180, 180, 182, 182, 186, 186, 193, 193, 196, 196, 205, 205, 211, 211, 220, 220, 232, 232, 245, 245, 250, 250, 255, 255, 260, 260, 262, 262, 271, 271, 281, 281, 285, 285, 288, 288, 298, 298, 302, 302, 311, 311, 317, 317, 401, 401, 456, 456, 473, 473, 476, 476, 482, 482, 510, 510, 550, 550, 552, 552, 561, 561, 562, 562, 614, 614, 617, 617, 634, 634, 643, 643], "q = (1/2, 1/2, 1/2)": [63, 63, 70, 70, 83, 83, 90, 90, 93, 93, 100, 100, 108, 108, 108, 108, 120, 120, 121, 121, 135, 135, 139, 139, 153, 153, 154, 154, 157, 157, 159, 159, 166, 166, 169, 169, 176, 176, 182, 182, 188, 188, 190, 190, 197, 197, 199, 199, 208, 208, 216, 216, 230, 230, 231, 231, 241, 241, 244, 244, 255, 255, 257, 257, 265, 265, 274, 274, 291, 291, 295, 295, 305, 305, 308, 308, 324, 324, 327, 327, 426, 426, 426, 426, 471, 471, 476, 476, 514, 514, 515, 515, 551, 551, 551, 551, 555, 555, 557, 557, 612, 612, 612, 612, 627, 627, 628, 628], "q = (0, 1/2, 1/2)": [72, 72, 77, 77, 86, 86, 93, 93, 97, 97, 100, 100, 104, 104, 113, 113, 124, 124, 126, 126, 133, 133, 134, 134, 146, 146, 146, 146, 154, 154, 157, 157, 170, 170, 171, 171, 178, 178, 180, 180, 185, 185, 189, 189, 198, 198, 200, 200, 208, 208, 209, 209, 226, 226, 239, 239, 244, 244, 246, 246, 251, 251, 256, 256, 271, 271, 279, 279, 292, 292, 292, 292, 308, 308, 310, 310, 318, 318, 321, 321, 426, 426, 426, 426, 476, 476, 478, 478, 507, 507, 508, 508, 551, 551, 552, 552, 561, 561, 562, 562, 614, 614, 614, 614, 624, 624, 624, 624], "q = (0, 1/2, 0)": [72, 72, 75, 75, 82, 82, 93, 93, 97, 97, 102, 102, 107, 107, 112, 112, 119, 119, 126, 126, 132, 132, 134, 134, 143, 143, 146, 146, 153, 153, 162, 162, 169, 169, 174, 174, 178, 178, 182, 182, 185, 185, 193, 193, 198, 198, 201, 201, 205, 205, 213, 213, 225, 225, 237, 237, 246, 246, 248, 248, 255, 255, 256, 256, 264, 264, 274, 274, 292, 292, 296, 296, 303, 303, 309, 309, 319, 319, 325, 325, 423, 423, 431, 431, 478, 478, 483, 483, 489, 489, 518, 518, 547, 547, 556, 556, 558, 558, 567, 567, 607, 607, 618, 618, 619, 619, 631, 631]}, "dispersion_cm-1": {"(ζ, 0, 0)": {"ζ = 0": [0, 0, 0, 61, 69, 70, 73, 78, 84, 89, 95, 96, 99, 104, 108, 110, 118, "…", 626, 634, 641, 645, 652], "ζ = 1/4*": [23, 26, 56, 63, 66, 71, 72, 80, 83, 89, 90, 96, 101, 103, 109, "…", 623, 632, 637, 643, 647], "ζ = 1/2": [41, 45, 55, 59, 64, 65, 75, 81, 91, 95, 95, 96, 98, 106, 108, "…", 616, 616, 634, 635, 637, 640]}, "(0, ζ, 0)": {"ζ = 0": [0, 0, 0, 61, 69, 71, 73, 78, 84, 89, 95, 96, 99, 104, 106, 110, 117, "…", 626, 634, 636, 641, 652], "ζ = 1/4*": [40, 59, 60, 73, 76, 77, 84, 88, 89, 91, 101, 106, 106, 107, 111, "…", 621, 627, 627, 636, 638], "ζ = 1/2": [72, 72, 75, 75, 82, 82, 93, 93, 97, 97, 102, 102, 107, 107, 112, 112, 119, 119, 126, 126, 132, 132, 134, 134, 143, 143, 146, 146, 153, 153, "…", 567, 567, 607, 607, 618, 618, 619, 619, 631, 631]}, "(0, 0, ζ)": {"ζ = 0": [0, 0, 0, 61, 69, 70, 73, 78, 84, 90, 95, 96, 99, 104, 106, 110, 117, "…", 626, 634, 641, 646, 652], "ζ = 1/4*": [27, 30, 38, 64, 67, 71, 77, 81, 82, 83, 91, 95, 99, 102, 103, "…", 627, 633, 637, 647, 651], "ζ = 1/2": [51, 51, 57, 57, 65, 65, 76, 76, 87, 87, 88, 88, 97, 97, 104, 104, 111, 111, 125, 125, 130, 130, 134, 134, 145, 145, 150, 150, 157, 157, "…", 558, 558, 610, 610, 624, 624, 631, 631, 649, 649]}}, "density_of_states": {"bin_width_cm-1": 40, "percent_of_modes": [0, 5, 11, 12, 14, 9, 11, 10, 1, 0, 3, 4, 4, 6, 2, 6, 1]}, "mean_frequency_cm-1": 279, "mean_frequency_by_element_cm-1": {"Y": 201, "Sn": 230, "F": 298}, "debye_temperature_of_the_mean_frequency_K": 536, "widest_gap_cm-1": 65, "branch_groups": [{"branches": 80, "range_cm-1": [0, 336], "kinetic_energy_percent": {"F": 73, "Y": 15, "Sn": 12}}, {"branches": 20, "range_cm-1": [401, 570], "kinetic_energy_percent": {"F": 91}}, {"branches": 8, "range_cm-1": [578, 652], "kinetic_energy_percent": {"F": 92}}], "zero_point_energy_meV_per_atom": 51.9, "vibrational_free_energy_meV_per_atom": {"50 K": 52, "100 K": 49, "200 K": 37, "298 K": 16, "600 K": -88, "1000 K": -283}, "vibrational_entropy_J_per_K_mol_atoms": {"50 K": 1.9, "100 K": 6.9, "200 K": 16.9, "298 K": 24.6, "600 K": 40.4, "1000 K": 52.7}, "isochoric_heat_capacity_J_per_K_mol_atoms": {"50 K": 4.2, "100 K": 10.7, "200 K": 17.8, "298 K": 20.9, "600 K": 23.7, "1000 K": 24.5}, "isochoric_specific_heat_at_298_K_J_per_g_K": 0.552, "mean_on_site_force_constant_N_per_m": {"Y": 257, "Sn": 575, "F": 133}, "rms_displacement_along_one_axis_at_298_K_Å": {"Y": 0.074, "Sn": 0.072, "F": 0.12}, "rms_displacement_along_one_axis_at_0_K_Å": {"Y": 0.035, "Sn": 0.032, "F": 0.066}, "rms_displacement_by_axis_at_298_K_Å": {"Y": {"a": 0.072, "b": 0.074, "c": 0.075}, "Sn": {"a": 0.074, "b": 0.075, "c": 0.07}, "F": {"a": 0.12, "b": 0.124, "c": 0.119}}}, "ground_state": {"method": "r²SCAN", "program": "dft", "energy_above_hull_meV_per_atom": 0, "magnetic_order": "none"}, "notes_on_the_results": {"notes": ["The optical frequencies at Γ are without the shift of the longitudinal modes, which takes none above the highest.", "The zone's boundary is listed only where a wave doubles the cell. The softest mode there has 37% of its kinetic energy on F, 35% on Sn and 28% on Y, and moves the atoms mostly along b. F moves furthest."]}, "run_times": {"this_property": ["r²SCAN single point, 247 runs: from 13 s (36 atoms, 32 k-points) to 84 s (72 atoms, 16 k-points) on 16 vCPUs, summing to 2.4 h.", "r²SCAN DFPT permittivity and Born charges with their ground state (36 atoms, 24 k-points, further k-points of its own for the field's response): 40 s on 16 vCPUs (AMD EPYC).", "phonopy, phonon spectrum and thermal properties from given force constants (36 atoms): 10 s on 4 vCPUs (AMD EPYC).", "phonopy, phonon density of states from given force constants (36 atoms): 4 s on 4 vCPUs (AMD EPYC).", "phonopy, phonon dispersion from given force constants (36 atoms): 2 s on 4 vCPUs (AMD EPYC).", "Together these used 39 vCPU-hours."]}}